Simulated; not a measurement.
{"formula": "Sr2CuO2F2", "space_group": "I4/mmm", "property": "band gap", "method": {"name": "HSE06, without phonons or spin–orbit coupling", "program": "dft", "known_error": "In our tests on nine magnetic oxides of copper, HSE06's gap was always wider than the measured one, by 1.4 eV on average."}, "notes": ["Whether the gap is direct is judged in the zone of the magnetic cell, which is twice as large as the crystal's primitive cell and folds its bands.", "The remaining notes are on the crystal's structure and ground state.", "r²SCAN can choose the wrong magnetic order, or give one to a crystal that really has none."], "structure": {"cell": {"a": 3.957, "c": 12.812}, "sites": [["Sr", "4e", 0, 0, 0.3658], ["Cu", "2a", 0, 0, 0], ["O", "4c", 0, 0.5, 0], ["F", "4d", 0, 0.5, 0.25]], "relaxed_in": "r²SCAN", "starting_structure": "a calculated one from the Materials Project"}, "values": {"band_gap_eV": 2.23, "gap_type": "indirect", "least_direct_gap_eV": 3.25, "sizes_of_the_largest_moments_within_atomic_spheres_μB": {"Cu": 0.65}}, "ground_state": {"method": "r²SCAN", "program": "dft", "energy_above_hull_meV_per_atom": 22, "band_gap_eV": 0.18, "magnetic_order": "antiferromagnetic"}, "run_times": {"this_property": ["HSE06 single point with band energies (14 atoms, 36 k-points, bands at 5 k-points, spin-polarised): 63 s on 16 vCPUs (AMD EPYC)."]}}